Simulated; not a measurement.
{"property": "energy of a planar fault", "host": "ZnO", "host_structure": "wurtzite", "fault": "I3 (T2) stacking fault on (0 0 0 1)", "series": ["The I3 (T2) stacking fault on (0 0 0 1) in wurtzite crystals", "Planar faults in wurtzite ZnO"], "definition": "The energy is the excess over the perfect crystal, for each unit of the fault's area.", "method": "r²SCAN, with plane waves and PAW, in a periodic cell of 40 atoms with no vacuum, and one fault in its 52 Å. The stacking defines the structure, so none was searched for. The atoms and the cell relaxed along the normal, keeping the threefold symmetry. The plane waves faded out smoothly about a cutoff of 540 eV, with Gaussian smearing of 0.01 eV, and energies are taken to zero width. It was relaxed on 8×8×1 k-points, and its energy is on 14×14×1. The DFT code's search for lower electronic states ran on each final structure, and included magnetic ones. HSE06, PBEsol and LDA repeated it as single points on r²SCAN's structures, at 510, 510 and 510 eV. The structures were scaled by 0.999 for PBEsol and 0.986 for LDA, which brings the pure host to that functional's own volume. HSE06 took the coarser mesh, and its energies add r²SCAN's change from that to the finer one. TASK gave band edges alone. There is no spin–orbit coupling, and no vibration or temperature. Neighbours are listed out to 2.40 Å, or to 1.22 times the nearest one's distance if that is more.", "known_errors": "Against measured intrinsic, I2 and single Shockley faults in 20 semiconductors, the median error was 10% (6 mJ/m²) in r²SCAN, 11% in HSE06, 18% in PBEsol and 29% in LDA. r²SCAN missed by a factor of 1.7 to 4.6 in ZnO, where it was low, and in GaN, InN, BeO, ZnS and ZnSe, where it was high. Other stackings' energies weren't checked. Cells half as long again moved 14 faults' energies by 1.2 mJ/m² (0.5%) on average, and at most by 9 (2.5%).", "fault_energy_mJ_per_m2": {"r2SCAN": 68.1, "HSE06": 81.7, "PBEsol": 53.3, "LDA": 51.2}, "agreement": "The methods agree on the sign. They span 30.5, or 48% of their mean size.", "band_edges": {"about": "These are one-electron levels of the repeated cell, with no exciton. Each shift is from the perfect crystal's edge, aligned by the atoms' potentials midway between faults, and a narrowing over the gap means that the bands overlap. r²SCAN looked for the edges at the crystal's valleys and along lines of the plane's zone, and the other functionals took its best k-points, which are in the cell's first two reciprocal vectors. A share is a level's within 8 Å of a fault's middle, where 30% of the atoms lie. A level that the fault binds weakly or repels depends on the faults' spacing, and on the field that their steps of potential leave between them. A shift away from the gap comes from the repetition, and a lone fault has none. Against 12 measured falls of an exciton's energy at stacking faults, HSE06's narrowing had a median error of 23% (0.03 eV). It was within 15% for six of seven faults in 4H-SiC and 78% too large for the (4,1) fault, and 31 to 52% too small in GaN, ZnO and GaAs. Other boundaries' levels weren't checked. Cells half as long again moved five narrowings by 0.02 eV (14%) on average, and more than doubled 3C-SiC's, which is polar.", "HSE06": {"perfect_gap_eV": 2.544, "narrowing_eV": 0.061, "last_filled_level": {"shift_eV": 0.035, "share_near_a_fault": 0.37, "k_in_the_plane": [0.0, 0.0]}, "first_empty_level": {"shift_eV": -0.026, "share_near_a_fault": 0.39, "k_in_the_plane": [0.0, 0.0]}}, "r2SCAN": {"perfect_gap_eV": 1.259, "narrowing_eV": 0.051, "last_filled_level": {"shift_eV": 0.029, "share_near_a_fault": 0.35, "k_in_the_plane": [0.0, 0.0]}, "first_empty_level": {"shift_eV": -0.021, "share_near_a_fault": 0.37, "k_in_the_plane": [0.0, 0.0]}}, "TASK": {"perfect_gap_eV": 2.234, "narrowing_eV": 0.073, "last_filled_level": {"shift_eV": 0.04, "share_near_a_fault": 0.37, "k_in_the_plane": [0.0, 0.0]}, "first_empty_level": {"shift_eV": -0.033, "share_near_a_fault": 0.42, "k_in_the_plane": [0.0, 0.0]}}, "agreement_on_the_narrowing": "The methods agree on the sign. They span 0.022, or 36% of their mean size."}, "rise_in_an_electron's_potential_energy_across_the_fault_towards_the_cation_face_eV": {"r2SCAN": -0.164, "HSE06": -0.186, "PBEsol": -0.142, "LDA": -0.144}, "at_the_fault_r2SCAN": {"energy_for_each_cell_of_the_plane_meV": 38.5, "area_of_that_cell_ang2": 9.07, "on_the_coarser_mesh_mJ_per_m2": 68.2, "expansion_along_the_normal_ang": 0.024, "before_relaxing_mJ_per_m2": 68.7, "layers_by_cubic_or_hexagonal_stacking": "hhhhhhhhhchchhhhhhhh", "nearest_inequivalent_atoms": [{"element": "O", "height_ang": -4.23, "stacking": "hexagonal", "neighbours_ang": "3 Zn at 1.971, 1 Zn at 1.978", "bader_charge_e": -1.29}, {"element": "Zn", "height_ang": -3.6, "stacking": "cubic", "neighbours_ang": "3 O at 1.971, 1 O at 1.983", "bader_charge_e": 1.29}, {"element": "O", "height_ang": -1.62, "stacking": "cubic", "neighbours_ang": "3 Zn at 1.971, 1 Zn at 1.983", "bader_charge_e": -1.29}, {"element": "Zn", "height_ang": -0.99, "stacking": "hexagonal", "neighbours_ang": "3 O at 1.971, 1 O at 1.978", "bader_charge_e": 1.28}, {"element": "O", "height_ang": 0.99, "stacking": "hexagonal", "neighbours_ang": "3 Zn at 1.971, 1 Zn at 1.978", "bader_charge_e": -1.29}, {"element": "Zn", "height_ang": 1.62, "stacking": "cubic", "neighbours_ang": "3 O at 1.971, 1 O at 1.983", "bader_charge_e": 1.29}, {"element": "O", "height_ang": 3.6, "stacking": "cubic", "neighbours_ang": "3 Zn at 1.971, 1 Zn at 1.983", "bader_charge_e": -1.29}, {"element": "Zn", "height_ang": 4.23, "stacking": "hexagonal", "neighbours_ang": "3 O at 1.971, 1 O at 1.978", "bader_charge_e": 1.28}]}, "perfect_crystal_r2SCAN": {"space_group": "P6_3mc (186)", "unstrained_cell_to_which_the_indices_refer": {"a_ang": 3.236, "b_ang": 3.236, "c_ang": 5.212, "alpha": 90.0, "beta": 90.0, "gamma": 120.0}, "bulk_modulus_at_fixed_shape_and_sites_GPa": 150, "unstrained_gap_eV": 1.26, "atoms": [{"element": "O", "neighbours_ang": "3 Zn at 1.971, 1 Zn at 1.979", "bader_charge_e": -1.29}, {"element": "Zn", "neighbours_ang": "3 O at 1.971, 1 O at 1.979", "bader_charge_e": 1.29}]}, "structure_r2SCAN": {"space_group": "P3m1 (156)", "cell_ang": [[3.236, 0.0, 0.0], [1.618, 2.802, 0.0], [0.0, 0.0, 52.141]], "atoms_ang": ["Zn 0.000 0.000 -0.011", "O 0.000 0.000 1.967", "Zn 1.618 0.934 2.595", "O 1.618 0.934 4.573", "Zn 0.000 0.000 5.201", "O 0.000 0.000 7.179", "Zn 1.618 0.934 7.808", "O 1.618 0.934 9.785", "Zn 0.000 0.000 10.414", "O 0.000 0.000 12.392", "Zn 1.618 0.934 13.020", "O 1.618 0.934 14.998", "Zn 0.000 0.000 15.627", "O 0.000 0.000 17.604", "Zn 1.618 0.934 18.233", "O 1.618 0.934 20.211", "Zn 0.000 0.000 20.839", "O 0.000 0.000 22.817", "Zn 1.618 0.934 23.447", "O 1.618 0.934 25.430", "Zn 3.236 1.868 26.059", "O 3.236 1.868 28.037", "Zn 1.618 0.934 28.667", "O 1.618 0.934 30.650", "Zn 0.000 0.000 31.279", "O 0.000 0.000 33.257", "Zn 1.618 0.934 33.886", "O 1.618 0.934 35.863", "Zn 0.000 0.000 36.492", "O 0.000 0.000 38.470", "Zn 1.618 0.934 39.098", "O 1.618 0.934 41.076", "Zn 0.000 0.000 41.705", "O 0.000 0.000 43.682", "Zn 1.618 0.934 44.311", "O 1.618 0.934 46.289", "Zn 0.000 0.000 46.917", "O 0.000 0.000 48.895", "Zn 1.618 0.934 49.523", "O 1.618 0.934 51.501"]}, "run_times": ["r²SCAN relaxation of the perfect crystal, in the DFT code (4 atoms): 13 s on 8 vCPUs (AMD EPYC).", "r²SCAN relaxation of a fault, with single points of it and of the perfect crystal, in the DFT code (40 atoms): 178 s on 16 vCPUs (Intel Xeon).", "HSE06 single points on r²SCAN's structures, in the DFT code (40 atoms): 1,859 s on 16 vCPUs (Intel Xeon).", "PBEsol search for the perfect crystal's volume, in the DFT code (4 atoms): 4 s on 8 vCPUs (AMD EPYC).", "PBEsol single points on r²SCAN's structures, in the DFT code (40 atoms): 120 s on 16 vCPUs (Intel Xeon 6975P-C).", "LDA search for the perfect crystal's volume, in the DFT code (4 atoms): 6 s on 8 vCPUs (AMD EPYC).", "LDA single points on r²SCAN's structures, in the DFT code (40 atoms): 120 s on 16 vCPUs (AMD EPYC 9755).", "TASK single points on r²SCAN's structures, in the DFT code (40 atoms): 100 s on 16 vCPUs (AMD EPYC)."]}